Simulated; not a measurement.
{"material": "amorphous HfAl₂O₅", "defect": "In in place of Hf", "method": "These results are calculated by density functional theory, in the hybrid HSE06 unless a key names another functional. The film is modelled by 6 periodic cells, with no surface, which were chosen from 8 for a low energy and a wide gap. First the learned potential PET-MAD-S 1.6 quenched them from the melt at about 70 K/ps, with springs to keep hot anions from pairing. r²SCAN then aged each by keeping whichever of over 100 local disturbances lowered it, and r²SCAN+rVV10 relaxed it to zero stress. Plain r²SCAN then relaxed its atoms once more. Each site is a random Hf atom of a cell. The film only relaxes about the defect, and isn't melted or annealed with it, so an impurity that was there during growth may be bonded otherwise. Our plane-wave PAW DFT code relaxed each charge at fixed volume and spin, first in r²SCAN (500 eV) from distorted starts and from the neighbouring charges' structures, and then in HSE06 (450 eV) from the best of those, at the k-point (¼, ¼, ¼), with Γ too for the band edges. Spin–orbit coupling and zero-point motion are left out. Charged cells have Kumagai and Oba's correction, and vertical levels that of Gake et al., both in our own code, with the film's dielectric constants from perturbation theory in r²SCAN, at Γ in one to three of its cells.", "known_error": "In our tests, mostly on vacancies, H and main-group guests in oxides and nitrides, a site's thermodynamic level in HSE06 moved by 0.05 eV in VASP at the same structures (root mean square), by 0.2 in a cell four times as large, and by 0.2 with 60% more starts, which moved a mean of six sites by 0.1. Most hardly moved, and a few by 1 eV or more. Those starts moved HSE06's vertical levels by 0.4 eV, and formation energies in both HSE06 and r²SCAN by 0.2, apart from two sites in Si₃N₄. Where we compared them, HSE06's gaps of such cells lay from about 1.5 eV under measured ones (SiO₂ and AlN) to about 1 over (Nb₂O₅), so whether a level near an edge is in a real film's gap isn't settled.", "check_against_measurements": "In HSE06, eleven vertical levels in amorphous oxides were 0.9 eV from measured absorption, photoemission and detrapping energies (root mean square), which misses our bar of 0.6, though an absorption also has the attraction that these leave out. The error in a change was 1.2 eV, against 2.1 for predicting none. HSE06's thermodynamic levels in two silicate glasses failed against redox potentials in melts: under 80% of pairs were in order, and changes were worse than predicting none. A melt compensates each charge and these cells don't, and the errors follow the defect's charge, by about 1 eV for each unit.", "definitions": "A level is the Fermi level at which two relaxed charges are equal in energy, whatever barrier lies between them. A vertical level keeps the atoms of its first charge, and has no attraction between electron and hole. Each method's edges are its own highest filled and lowest empty levels of the same cell with nothing added. They can be tail states, and they and the film's own traps can lie on the miscoordinated atoms that a fast quench leaves. U is the level at which a charge gains an electron less that at which it loses one. It is given only at sites where every carrier is on or beside the defect, and the spin on the In changes in both steps with no bond between anions made or broken, so its mean needn't be the difference of the mean levels. A carrier counts as spread if under about half of it lies in a sphere of 15 atoms' volume. So small a cell can't hold a shallow, hydrogen-like state. A state with no unpaired electron is spin-restricted. Each method has its own state of each charge, which is the lowest that it found, except that one with a spread carrier has to be 0.7 eV lower to count, and one with a carrier trapped elsewhere 0.5 eV. Charges that weren't tried can be lower, as the film itself can trap further carriers. A bond is any contact within 0.45 Å of the covalent radii's sum that no third atom bridges at over 80°. Formation energies have the Fermi level at the method's own valence edge, and exchange atoms with tetragonal In and hcp Hf. They leave out what the glass itself gained, where undoing the defect shows a gain. If the In held all the change, its formal valence would be the charge plus 4. An atom's spin or share is that in its Voronoi cell.", "charges_tried": ["0", "−1", "−2", "−3"], "site": "6 of 6", "place_angstrom": [10.05, 2.88, 3.55], "bonds_of_the_Hf_that_was_there_in_r2scan": "O at 1.99, O at 2.00, O at 2.00, O at 2.04, O at 2.26 Å", "the_host_cells_atoms_by_number_of_bonds_in_r2scan": {"Al": {"4": 12, "5": 16}, "Hf": {"5": 1, "6": 6, "7": 6, "8": 1}, "O": {"2": 1, "3": 59, "4": 10}}, "structure_before_relaxing_made_from_the_r2scan_host": {"lattice_angstrom": [[10.791, 0.1, -0.042], [0.098, 10.955, 0.252], [-0.041, 0.252, 10.757]], "positions_angstrom": {"Al1": [6.26, 1.24, 0.0], "Al2": [2.2, 8.17, 2.0], "Al3": [8.25, 2.68, 8.55], "Al4": [1.73, 4.39, 8.65], "Al5": [5.03, 7.85, 1.93], "Al6": [6.22, 3.87, 6.17], "Al7": [8.32, 8.06, 10.44], "Al8": [5.21, 2.36, 2.54], "Al9": [2.79, 6.66, 9.93], "Al10": [5.79, 10.55, 2.61], "Al11": [7.37, 8.32, 4.0], "Al12": [9.44, 3.88, 0.47], "Al13": [7.8, 1.38, 5.52], "Al14": [8.97, 5.98, 2.09], "Al15": [10.79, 7.15, 8.44], "Al16": [3.87, 10.4, 11.01], "Al17": [1.21, 5.73, 1.28], "Al18": [8.58, 11.52, 2.58], "Al19": [5.78, 8.23, 9.68], "Al20": [8.44, 5.61, 4.8], "Al21": [10.71, 4.69, 6.47], "Al22": [3.26, 4.06, 3.18], "Al23": [4.01, 8.1, 4.74], "Al24": [6.09, 8.08, 6.47], "Al25": [4.8, 5.66, 8.22], "Al26": [1.66, 9.48, 9.8], "Al27": [0.92, 7.46, 5.62], "Al28": [5.47, 5.59, 3.84], "Hf29": [10.23, 8.89, 2.64], "Hf30": [9.37, 9.44, 5.95], "Hf31": [7.17, 10.64, 8.34], "Hf32": [10.33, 0.57, 7.71], "Hf33": [2.32, 0.38, 2.7], "Hf34": [3.43, 1.25, 8.37], "Hf35": [2.83, 5.14, 5.9], "Hf36": [5.97, 4.76, 0.58], "Hf37": [10.67, 1.09, 0.13], "Hf38": [4.91, 0.54, 5.57], "Hf39": [1.71, 1.91, 5.59], "Hf40": [2.41, 3.09, 0.57], "Hf41": [7.77, 5.65, 8.47], "O42": [0.86, 5.72, 5.5], "O43": [2.72, 6.77, 0.94], "O44": [7.21, 1.45, 9.35], "O45": [5.57, 7.2, 4.8], "O46": [9.09, 5.53, 6.43], "O47": [10.81, 8.14, 6.98], "O48": [5.6, 0.9, 3.52], "O49": [2.68, 7.49, 5.71], "O50": [5.9, 4.79, 9.34], "O51": [7.29, 10.73, 6.12], "O52": [8.58, 4.13, 9.64], "O53": [1.34, 9.62, 2.91], "O54": [8.56, 1.6, 7.09], "O55": [5.67, 6.25, 2.12], "O56": [6.11, 2.66, 1.03], "O57": [10.48, 11.08, 5.95], "O58": [9.45, 4.78, 3.56], "O59": [13.15, 9.38, 0.61], "O60": [-0.23, 8.3, 4.61], "O61": [5.24, 0.49, 7.6], "O62": [3.12, 10.33, 9.27], "O63": [6.23, 6.52, 7.42], "O64": [3.43, 2.3, 2.33], "O65": [1.74, 5.21, 10.32], "O66": [4.63, 0.95, 10.21], "O67": [6.18, 8.89, 2.85], "O68": [10.48, 3.11, 5.49], "O69": [4.88, 9.38, 5.66], "O70": [2.99, 0.43, 4.6], "O71": [7.94, 4.74, 1.31], "O72": [0.72, 7.22, 2.28], "O73": [6.04, 8.93, 8.05], "O74": [3.65, 8.19, 3.02], "O75": [0.9, 1.64, 3.52], "O76": [6.84, 4.92, 4.86], "O77": [8.54, 1.55, 3.9], "O78": [2.66, 2.94, 9.29], "O79": [6.27, 2.23, 5.59], "O80": [9.27, 2.2, 1.54], "O81": [0.21, 5.32, 8.19], "O82": [8.55, 9.76, 3.69], "O83": [9.18, 7.19, 9.13], "O84": [7.08, 11.22, 1.61], "O85": [5.12, 3.91, 3.25], "O86": [10.29, 5.37, 1.04], "O87": [3.62, 1.88, 6.47], "O88": [7.38, 3.86, 7.48], "O89": [9.89, 10.69, 1.68], "O90": [5.02, 8.71, 0.38], "O91": [1.57, 3.71, 6.96], "O92": [3.66, 5.63, 4.08], "O93": [1.4, 7.78, 9.37], "O94": [8.26, 6.88, 3.54], "O95": [2.59, 3.49, 4.71], "O96": [9.1, 9.95, 7.92], "O97": [0.3, 10.55, 9.79], "O98": [7.71, 8.2, 5.74], "O99": [4.42, 7.06, 9.39], "O100": [9.05, 7.74, 1.29], "O101": [0.27, 3.23, 10.95], "O102": [1.8, 1.01, 0.75], "O103": [1.81, 4.34, 2.19], "O104": [6.94, 6.92, 10.24], "O105": [2.96, 5.63, 8.12], "O106": [7.37, 9.47, 10.03], "O107": [9.83, 1.94, 9.12], "O108": [1.49, 0.99, 7.46], "O109": [4.17, 10.64, 2.01], "O110": [4.07, 4.28, 0.65], "O111": [4.7, 4.6, 6.67], "In112": [10.05, 2.88, 3.55]}}, "gap_in_hse06_ev": 5.51, "gap_in_r2scan_ev": 4.44, "levels": [{"charges": "0/−1", "above_valence_edge_in_hse06_ev": 1.13, "below_conduction_edge_in_hse06_ev": 4.38, "above_valence_edge_in_r2scan_ev": 0.38, "notes_on_hse06": ["Here a carrier lies mainly on the film's atoms beyond the defect's first neighbours at charge 0, in a trap that the film has anyway or that the defect made."]}, {"charges": "−1/−2", "above_valence_edge_in_hse06_ev": 4.57, "below_conduction_edge_in_hse06_ev": 0.94, "above_valence_edge_in_r2scan_ev": 3.73}, {"charges": "−2/−3", "above_valence_edge_in_hse06_ev": 4.02, "below_conduction_edge_in_hse06_ev": 1.49, "above_valence_edge_in_r2scan_ev": 3.23}, {"charges": "−1/−3", "above_valence_edge_in_hse06_ev": 4.29, "below_conduction_edge_in_hse06_ev": 1.22, "above_valence_edge_in_r2scan_ev": 3.48}], "vertical_levels": [{"from_charge": "−1", "to_charge": "−2", "above_valence_edge_in_hse06_ev": 6.14, "below_conduction_edge_in_hse06_ev": -0.63, "notes_on_hse06": ["Here it lies within the conduction band."]}, {"from_charge": "−2", "to_charge": "−1", "above_valence_edge_in_hse06_ev": 2.54, "below_conduction_edge_in_hse06_ev": 2.97}, {"from_charge": "−2", "to_charge": "−3", "above_valence_edge_in_hse06_ev": 5.43, "below_conduction_edge_in_hse06_ev": 0.08}, {"from_charge": "−3", "to_charge": "−2", "above_valence_edge_in_hse06_ev": 2.52, "below_conduction_edge_in_hse06_ev": 2.99}], "u_by_charge_in_hse06_ev": {"−2": -0.55}, "states_in_hse06": [{"charge": "0", "unpaired_electrons": 1, "carriers": "some trapped elsewhere in the film", "lowest_of_the_charges_tried_at_fermi_levels": "below 1.13 eV", "formation_energy_in_r2scan_ev": 6.69, "bonds_of_the_added_In": "O at 2.01, O at 2.03, O at 2.11, O at 2.12 Å", "atoms_with_most_spin": [{"atom": "O110", "spin": 0.82, "from_the_added_atom_angstrom": 5.9, "bonds": "Hf at 2.13, Hf at 2.18 Å"}, {"atom": "O56", "spin": 0.12, "from_the_added_atom_angstrom": 4.9, "bonds": "Al at 1.77, Al at 1.80, Hf at 2.20 Å"}], "other_minima": [{"uncorrected_energy_over_this_in_hse06_ev": 0.75, "unpaired_electrons": 1}, {"uncorrected_energy_over_this_in_hse06_ev": 1.24, "unpaired_electrons": 1, "carriers": "on or beside the defect"}], "unpaired_electrons_tried_in_either_method": [1], "starts": {"HSE06": 3, "r²SCAN": 9}, "largest_force_ev_per_angstrom": 0.021, "relaxed_positions_of_atoms_that_moved_over_0.15_angstrom": {"Al18": [8.54, 11.76, 2.42], "Hf36": [6.14, 4.92, 0.53], "O56": [5.95, 2.76, 0.96], "O68": [10.54, 3.06, 5.7], "O80": [9.19, 2.23, 1.32], "O82": [8.57, 9.57, 3.81]}}, {"charge": "−1", "unpaired_electrons": 0, "lowest_of_the_charges_tried_at_fermi_levels": "above 1.13 eV and below 4.29 eV", "formation_energy_in_r2scan_ev": 7.07, "correction_included_in_hse06_ev": 0.27, "bonds_of_the_added_In": "O at 2.00, O at 2.03, O at 2.12, O at 2.13, O at 2.50 Å", "unpaired_electrons_tried_in_either_method": [0], "starts": {"HSE06": 2, "r²SCAN": 8}, "largest_force_ev_per_angstrom": 0.038, "relaxed_positions_of_atoms_that_moved_over_0.15_angstrom": {"Al18": [8.56, 11.74, 2.42], "O68": [10.54, 3.06, 5.66], "O80": [9.21, 2.22, 1.35], "O82": [8.58, 9.56, 3.81]}}, {"charge": "−2", "unpaired_electrons": 1, "carriers": "on or beside the defect", "formation_energy_in_r2scan_ev": 10.81, "correction_included_in_hse06_ev": 0.7, "bonds_of_the_added_In": "O at 2.09, O at 2.19, O at 2.23, O at 2.42 Å", "atoms_with_most_spin": [{"atom": "In112", "spin": 0.5}], "unpaired_electrons_tried_in_either_method": [1], "starts": {"HSE06": 1, "r²SCAN": 12}, "largest_force_ev_per_angstrom": 0.012, "relaxed_positions_of_atoms_that_moved_over_0.15_angstrom": {"Al11": [7.19, 8.22, 4.08], "Al13": [8.04, 1.22, 5.43], "Al18": [8.53, 11.83, 2.32], "Al23": [3.95, 8.58, 4.72], "Hf30": [9.28, 9.32, 5.9], "Hf38": [5.09, 0.38, 5.51], "Hf39": [1.59, 2.12, 5.7], "O45": [5.56, 7.33, 4.71], "O49": [2.75, 7.62, 5.66], "O54": [8.42, 1.48, 7.18], "O57": [9.99, 11.19, 5.87], "O58": [9.47, 4.95, 3.68], "O68": [10.48, 3.17, 5.67], "O69": [5.04, 9.29, 5.96], "O70": [3.48, -0.53, 4.24], "O75": [1.2, 1.33, 3.93], "O77": [8.47, 1.57, 3.7], "O79": [6.42, 2.14, 5.56], "O80": [9.0, 2.13, 0.97], "O82": [8.51, 9.48, 3.84], "O85": [5.16, 3.99, 3.12], "O87": [3.53, 1.51, 6.21], "O94": [8.03, 6.8, 3.52], "O98": [7.71, 8.01, 5.84], "O99": [4.48, 6.97, 9.51], "O109": [4.22, 10.72, 1.86], "O111": [4.69, 4.42, 6.77], "In112": [10.17, 2.99, 3.51]}}, {"charge": "−3", "unpaired_electrons": 0, "carriers": "on or beside the defect", "lowest_of_the_charges_tried_at_fermi_levels": "above 4.29 eV", "formation_energy_in_r2scan_ev": 14.04, "correction_included_in_hse06_ev": 1.43, "bonds_of_the_added_In": "O at 2.32, O at 2.32, Al at 3.05 Å", "unpaired_electrons_tried_in_either_method": [0, 2], "starts": {"HSE06": 1, "r²SCAN": 16}, "largest_force_ev_per_angstrom": 0.035, "relaxed_positions_of_atoms_that_moved_over_0.15_angstrom": {"Al5": [4.91, 7.93, 1.87], "Al6": [6.25, 3.72, 6.22], "Al11": [7.1, 8.19, 4.0], "Al13": [8.02, 1.17, 5.39], "Al14": [8.86, 5.95, 2.24], "Al18": [8.52, 11.85, 2.3], "Al20": [8.23, 5.9, 5.03], "Al23": [3.96, 8.56, 4.73], "Al25": [4.86, 5.53, 8.32], "Al28": [5.65, 5.74, 3.76], "Hf30": [9.27, 9.28, 5.89], "Hf34": [3.43, 1.23, 8.21], "Hf38": [5.07, 0.35, 5.5], "Hf39": [1.55, 2.16, 5.68], "O42": [0.97, 5.79, 5.61], "O45": [5.51, 7.39, 4.74], "O46": [9.03, 5.63, 6.62], "O49": [2.76, 7.61, 5.66], "O51": [7.31, 10.55, 6.05], "O54": [8.41, 1.42, 7.17], "O55": [5.45, 6.31, 1.95], "O57": [10.0, 11.12, 5.85], "O58": [9.52, 5.49, 3.88], "O60": [-0.09, 8.38, 4.63], "O66": [4.61, 0.98, 10.04], "O68": [10.47, 3.21, 5.75], "O69": [5.01, 9.28, 6.03], "O70": [3.53, -0.57, 4.2], "O73": [6.23, 8.82, 8.12], "O75": [1.27, 1.27, 3.96], "O76": [6.74, 4.92, 5.03], "O77": [8.35, 1.42, 3.68], "O79": [6.4, 2.1, 5.58], "O80": [8.96, 2.08, 0.86], "O82": [8.5, 9.32, 3.83], "O85": [5.26, 4.04, 3.0], "O87": [3.52, 1.5, 6.18], "O91": [1.78, 3.79, 7.0], "O92": [3.86, 5.58, 4.16], "O94": [7.49, 6.6, 3.39], "O98": [7.75, 7.78, 5.73], "O100": [8.96, 7.7, 1.44], "O103": [1.95, 4.45, 2.17], "O107": [9.92, 1.95, 8.99], "O109": [4.22, 10.75, 1.81], "O110": [4.04, 4.22, 0.42], "O111": [4.69, 4.36, 6.84], "In112": [10.16, 3.31, 3.45]}}]}